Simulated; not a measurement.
{"formula": "ZnInGaO4", "crystal": "ordered InGaZnO4", "space_group": "R3m", "property": "how much a point defect lowers the lattice thermal conductivity", "of": {"defect": "a vacancy on Ga's site", "site": "3a (0, 0, 0.4313)", "charge": -3, "unpaired_electrons": 0, "masses_amu": {"Ga": 69.7}, "1e20_per_cm3_as_percent_of_the_atoms": 0.12}, "series": ["Defects on Ga's site in ordered InGaZnO4, at a charge of −3, as scatterers of heat", "A vacancy on Ga's site in ordered InGaZnO4, at each charge, as a scatterer of heat", "A vacancy on Ga's site in different crystals, at a charge of −3, as a scatterer of heat"], "method": {"programs": "VASP 6.6.1 for the forces, phono3py 4.13 for three-phonon scattering and the Boltzmann equation, FourPhonon 1.3 for four-phonon scattering, and our own scripts for the sum over the three lowest branches, isotope scattering (by Tamura's formula), relaxations, force constants and T-matrix", "steps": ["The defect was relaxed in r²SCAN from only 3 starting structures, which ended within 0.01 eV of each other, and the lowest was kept, so a lower structure may have been missed. Its charge and spin were chosen to give a closed shell, and we haven't checked that this charge is the stable one at any Fermi level.", "It was relaxed in r²SCAN in supercells of 63 and 175 sites, and from r²SCAN's structure in HSE06 and in PBEsol in 63, each at that method's own lattice constants, in a uniform background charge. Its distances and stretching constants are given for the large supercell in r²SCAN, and for the small one in the other two.", "In each of those, force constants were calculated for the first neighbours of the vacant site, and for any far-moved or spin-bearing atoms and their neighbours, by moves of ±0.02 Å, with symmetry used for equivalent atoms. In r²SCAN's small supercell that was done for the nearest 21 atoms, out to about the second neighbours, and every method takes the outer ones' part from there. HSE06 and PBEsol take the change from the small supercell to the large one from r²SCAN. Further out, to about 9 Å, the change in the force constants comes from the defect's strain and the pure crystal's third-order constants.", "Each phonon's rate of scattering is the T-matrix's, which holds to all orders for one defect in an endless crystal (after Mingo and others, 2010). It's averaged over the defect's orientations, multiplied by the concentration, and added to the phonon's other rates. A rate that is given for a frequency is a weighted mean over the phonons within about 12% of it, each scaled to it as the fourth power (or within about 20% and as the square, for the pure crystal's). So near a sharp resonance it can be far from the rate at that very frequency. Mass and bonds interfere, so their separate parts don't add up to the whole. A resonance here is a frequency at which one scattering channel's phase shift rises through an odd multiple of π/2, where that channel scatters as strongly as it can. It may be sharp or very broad, and is counted only if the shift goes on by at least 0.1π before it falls back. The shifts are found with the crystal's spectrum smoothed over about 0.2% of its highest frequency, so a resonance that needs a sharper feature of that spectrum, such as a flat band's edge, isn't counted. In 200 tests on coarser grids of frequencies and wavevectors, 96% gave the same result within 3%. In the others the lowest resonance moved by up to 60%, or was found on only one grid.", "The pure crystal was relaxed in each method, at 0 K and with no thermal expansion. HSE06's was relaxed in r²SCAN with the hybrid's change in the forces and stress added, as found in a supercell of 63 atoms.", "Its harmonic force constants come from moving each atom by ±0.02 Å, in r²SCAN in a supercell of 224 atoms. HSE06's and PBEsol's are those, plus the method's own difference from r²SCAN in 63 atoms. Each supercell has one k-point, away from Γ, and a cutoff of 420 eV. The dipoles' long-range part has VASP's Born charges in PBEsol, and the electronic permittivity in r²SCAN from our DFT code. It's multiplied by 1.07 in HSE06 and 0.89 in PBEsol, as fitted to their distant force constants.", "Its third- and fourth-order constants were fitted to the forces in small, randomly shaken supercells, in r²SCAN and in PBEsol. HSE06 has no fit of its own. It takes r²SCAN's, with the third order multiplied by 0.97, the ratio of the two methods' cubic forces in one shaken supercell.", "The conductivity is the lattice's alone, with three-phonon, four-phonon and natural isotope scattering, and is a mean over directions unless one is named. Relaxation times were summed over a mesh of 4,761 wavevectors, except in the three lowest branches, which our own script summed over 6,000 distinct ones that crowd towards Γ. There the three- and four-phonon rates are interpolated, with the three-phonon ones near Γ calculated on meshes two and four times as fine. For longer waves than were calculated, both are taken to fall as the square of the frequency. What the full solution of the Boltzmann equation adds to the relaxation times' result was taken from a mesh of 729 wavevectors, and the tunnelling between branches was added."], "known_error": "This method missed our pass mark against measurements at 300 K. For 11 impurities that give few free carriers, r²SCAN's added thermal resistivity is typically off by a factor of 1.6, either way, where the mark was 1.5. The worst three are off by 2.5 to 3, and the conductivity itself typically by 22%. Of 21 pairs of their samples that differ clearly, 15 are in the right order. A twelfth impurity gave no result. No oxide is in that check. It's much worse for dopants that give free carriers. For five in Si, 3C-SiC and GaN, the measured added resistivity is typically four times r²SCAN's, and can be far more, probably because the carriers' own scattering is left out. So these values aren't those of a crystal with that many free carriers. The change in the force constants is cut off beyond the nearest atoms, in every method alike. Against r²SCAN's own forces for a frozen sound wave, on ten dopants, that put the bonds' part of the scattering off by about 10% in the middle of the acoustic band, and by a typical factor of 1.5 (2.7 at worst) at the lowest frequencies tested, either way. Against published calculations of 12 defects, r²SCAN's added resistivity is within 40% for nine. For three shallow dopants it's about two to four times smaller than theirs, which we haven't explained."}, "results": {"r²SCAN": {"mean_conductivity_at_300_K_without_free_carriers_W_per_m_K": {"pure": 24.6, "1e17 per cm³": 24.6, "1e18 per cm³": 24.5, "1e19 per cm³": 23.2, "1e20 per cm³": 17.0, "1e21 per cm³": 8.02}, "defects_per_cm3_that_lower_it_by": {"a tenth": 1.9e+19, "half": 3e+20}, "with_1e20_defects_per_cm3": {"fall_at_300_K_percent": 31, "added_thermal_resistivity_at_300_K_m_K_per_kW": 18, "other_conductivities_W_per_m_K": {"across c, at 300 K": {"pure": 27.8, "with_defects": 18.7}, "along c, at 300 K": {"pure": 18.2, "with_defects": 13.5}, "at 200 K": {"pure": 43.5, "with_defects": 25.4}, "at 400 K": {"pure": 17.2, "with_defects": 12.9}, "at 600 K": {"pure": 10.6, "with_defects": 8.75}, "with boundaries that limit free paths to 20 nm, at 300 K": {"pure": 5.76, "with_defects": 4.39}, "with boundaries that limit free paths to 100 nm, at 300 K": {"pure": 10.4, "with_defects": 6.92}, "with boundaries that limit free paths to 1000 nm, at 300 K": {"pure": 17.0, "with_defects": 10.7}}, "below_which_half_of_the_heat_is_carried_by_relaxation_times_at_300_K": {"frequency_THz": {"pure": 1.7}, "free_path_nm": {"pure": 180}}, "mean_scattering_rates_of_phonons_at_300_K_per_ns": {"0.5 THz": {"by_the_defects": 0.14, "in_the_pure_crystal": 1.8}, "1 THz": {"by_the_defects": 2.3, "in_the_pure_crystal": 8.0}, "1.5 THz": {"by_the_defects": 15, "in_the_pure_crystal": 21}, "2 THz": {"by_the_defects": 77, "in_the_pure_crystal": 37}, "3 THz": {"by_the_defects": 81, "in_the_pure_crystal": 130}, "4 THz": {"by_the_defects": 97, "in_the_pure_crystal": 170}}}, "lowest_resonance": {"frequency_THz": 2.2}, "the_neighbours_of_the_empty_site": [{"to": "1 O", "distance_Å": 2.06}, {"to": "3 O", "distance_Å": 2.09}, {"to": "1 O", "distance_Å": 2.72}], "Ga's_neighbours_in_the_pure_crystal": [{"to": "3 O", "distance_Å": 1.92, "stretching_constant_eV_per_Å2": 7.7}, {"to": "1 O", "distance_Å": 1.95, "stretching_constant_eV_per_Å2": 5.6}, {"to": "1 O", "distance_Å": 1.97, "stretching_constant_eV_per_Å2": 5.3}]}, "HSE06": {"mean_conductivity_at_300_K_without_free_carriers_W_per_m_K": {"pure": 25.5, "1e17 per cm³": 25.5, "1e18 per cm³": 25.3, "1e19 per cm³": 24.1, "1e20 per cm³": 17.9, "1e21 per cm³": 8.69}, "defects_per_cm3_that_lower_it_by": {"a tenth": 2e+19, "half": 3.3e+20}, "with_1e20_defects_per_cm3": {"fall_at_300_K_percent": 30, "added_thermal_resistivity_at_300_K_m_K_per_kW": 17, "other_conductivities_W_per_m_K": {"across c, at 300 K": {"pure": 28.7, "with_defects": 19.6}, "along c, at 300 K": {"pure": 19.1, "with_defects": 14.3}, "at 200 K": {"pure": 44.8, "with_defects": 26.8}, "at 400 K": {"pure": 17.8, "with_defects": 13.5}, "at 600 K": {"pure": 11.0, "with_defects": 9.14}, "with boundaries that limit free paths to 20 nm, at 300 K": {"pure": 5.88, "with_defects": 4.48}, "with boundaries that limit free paths to 100 nm, at 300 K": {"pure": 10.7, "with_defects": 7.11}, "with boundaries that limit free paths to 1000 nm, at 300 K": {"pure": 17.4, "with_defects": 11.1}}, "below_which_half_of_the_heat_is_carried_by_relaxation_times_at_300_K": {"frequency_THz": {"pure": 1.7}, "free_path_nm": {"pure": 180}}, "mean_scattering_rates_of_phonons_at_300_K_per_ns": {"0.5 THz": {"by_the_defects": 0.12, "in_the_pure_crystal": 1.7}, "1 THz": {"by_the_defects": 1.9, "in_the_pure_crystal": 8.2}, "1.5 THz": {"by_the_defects": 11, "in_the_pure_crystal": 20}, "2 THz": {"by_the_defects": 55, "in_the_pure_crystal": 35}, "3 THz": {"by_the_defects": 82, "in_the_pure_crystal": 120}, "4 THz": {"by_the_defects": 96, "in_the_pure_crystal": 170}}}, "lowest_resonance": {"frequency_THz": 2.3}, "the_neighbours_of_the_empty_site": [{"to": "3 O", "distance_Å": 2.09}, {"to": "1 O", "distance_Å": 2.1}, {"to": "1 O", "distance_Å": 2.69}], "Ga's_neighbours_in_the_pure_crystal": [{"to": "3 O", "distance_Å": 1.91, "stretching_constant_eV_per_Å2": 7.0}, {"to": "2 O", "distance_Å": 1.96, "stretching_constant_eV_per_Å2": 4.8}]}, "PBEsol": {"mean_conductivity_at_300_K_without_free_carriers_W_per_m_K": {"pure": 23.3, "1e17 per cm³": 23.3, "1e18 per cm³": 23.2, "1e19 per cm³": 21.9, "1e20 per cm³": 16.1, "1e21 per cm³": 7.64}, "defects_per_cm3_that_lower_it_by": {"a tenth": 1.9e+19, "half": 3.1e+20}, "with_1e20_defects_per_cm3": {"fall_at_300_K_percent": 31, "added_thermal_resistivity_at_300_K_m_K_per_kW": 19, "other_conductivities_W_per_m_K": {"across c, at 300 K": {"pure": 26.2, "with_defects": 17.7}, "along c, at 300 K": {"pure": 17.5, "with_defects": 12.9}, "at 200 K": {"pure": 41.0, "with_defects": 24.1}, "at 400 K": {"pure": 16.3, "with_defects": 12.3}, "at 600 K": {"pure": 10.2, "with_defects": 8.4}, "with boundaries that limit free paths to 20 nm, at 300 K": {"pure": 5.48, "with_defects": 4.19}, "with boundaries that limit free paths to 100 nm, at 300 K": {"pure": 9.81, "with_defects": 6.57}, "with boundaries that limit free paths to 1000 nm, at 300 K": {"pure": 16.0, "with_defects": 10.2}}, "below_which_half_of_the_heat_is_carried_by_relaxation_times_at_300_K": {"frequency_THz": {"pure": 1.6}, "free_path_nm": {"pure": 190}}, "mean_scattering_rates_of_phonons_at_300_K_per_ns": {"0.5 THz": {"by_the_defects": 0.16, "in_the_pure_crystal": 1.9}, "1 THz": {"by_the_defects": 2.7, "in_the_pure_crystal": 8.4}, "1.5 THz": {"by_the_defects": 18, "in_the_pure_crystal": 22}, "2 THz": {"by_the_defects": 110, "in_the_pure_crystal": 40}, "3 THz": {"by_the_defects": 73, "in_the_pure_crystal": 120}, "4 THz": {"by_the_defects": 95, "in_the_pure_crystal": 190}}}, "lowest_resonance": {"frequency_THz": 2.2}, "the_neighbours_of_the_empty_site": [{"to": "3 O", "distance_Å": 2.06}, {"to": "1 O", "distance_Å": 2.08}, {"to": "1 O", "distance_Å": 2.69}], "Ga's_neighbours_in_the_pure_crystal": [{"to": "3 O", "distance_Å": 1.91, "stretching_constant_eV_per_Å2": 6.9}, {"to": "1 O", "distance_Å": 1.96, "stretching_constant_eV_per_Å2": 5.1}, {"to": "1 O", "distance_Å": 1.97, "stretching_constant_eV_per_Å2": 4.8}]}}, "agreement": "At 300 K, 1e20 of these defects per cm³ lower the mean conductivity by 31% in r²SCAN, 30% in HSE06 and 31% in PBEsol. So the methods agree closely on the added resistivity, whose largest value is 1.15 times the smallest. The lowest resonance is at 2.2 THz in r²SCAN, 2.3 THz in HSE06 and 2.2 THz in PBEsol.", "structure": {"host": {"cell_in_Å": {"r²SCAN": {"a": 3.317, "c": 25.809}, "HSE06": {"a": 3.313, "c": 25.837}, "PBEsol": {"a": 3.317, "c": 25.791}}, "sites_in_r²SCAN": [["Zn", "3a", 0.0, 0.0, -0.0004], ["In", "3a", 0.0, 0.0, 0.2153], ["Ga", "3a", 0.0, 0.0, 0.4313], ["O", "3a", 0.0, 0.0, 0.0973], ["O", "3a", 0.0, 0.0, 0.3548], ["O", "3a", 0.0, 0.0, 0.507], ["O", "3a", 0.0, 0.0, 0.9232]], "starting_structure": "a calculated one from the Materials Project"}, "nearby_atoms_in_r²SCAN_in_Å_from_the_empty_site_with_x_along_a_and_y_in_the_plane_of_a_and_b": [["O", 0.0, 0.0, 2.07], ["O", -1.8, 1.04, -0.2], ["O", 0.0, -2.08, -0.2], ["O", 1.8, 1.04, -0.2], ["O", 0.0, 0.0, -2.71], ["Zn", -1.65, 0.95, -2.35], ["Zn", 0.0, -1.9, -2.35], ["Zn", 1.65, 0.95, -2.35], ["Ga", 1.64, -2.87, -0.03], ["Ga", 1.66, 2.85, -0.03], ["Ga", -1.66, 2.85, -0.03], ["Ga", 3.3, 0.01, -0.03], ["Ga", -3.3, 0.01, -0.03], ["Ga", -1.64, -2.87, -0.03], ["In", -1.63, 0.94, 2.96], ["In", 0.0, -1.88, 2.96], ["In", 1.63, 0.94, 2.96]]}, "notes": {"on all the methods": ["These values are for this defect alone, spread at random, with no clusters or precipitates. The higher concentrations may be far more than the crystal can dissolve.", "A charged defect comes with free carriers or with other defects that balance its charge, and their own scattering is left out, as is any heat that carriers conduct. For a shallow dopant, the free carriers can scatter more than the dopant does.", "The charge's pull on the ions is included only within the supercell. In 16 tests in r²SCAN, carrying it on to 11 Å by Coulomb's law typically raised the added resistivity by about 10% (from −4 to +21%), so it's probably a little low here, unless other charges screen that pull. The rates at the lowest frequencies typically rose by half, and at most nearly threefold, while some others fell. In 56 more tests it moved the lowest resonance by over 10% in about a tenth, and at most by a factor of two.", "In r²SCAN the defect has less symmetry in the small supercell than in the large one. So where HSE06 and PBEsol split neighbours or stiffnesses that are alike in r²SCAN, that's probably their small supercell's doing.", "Spin–orbit coupling is left out.", "In r²SCAN, the added resistivity at 1e20 per cm³ changes by 0.2% without the finest mesh of wavevectors, by relaxation times, and by 1.1% if the second neighbours' own force constants come from the strain alone.", "The real material's atoms are disordered, which scatters phonons strongly. This ordered model conducts much better, so a defect lowers its conductivity by a larger share.", "The pure crystal's own force constants and scattering rates were calculated once beforehand, in 1,491 core-hours, which the runs below leave out.", "VASP prints its BRMIX warning once in a charged cell's first, rough run, since that starts from neutral atoms' density. That one is harmless."]}, "run_times": ["r²SCAN relaxation in VASP, 6 runs (62 atoms): 366 to 1,629 s each on 16 vCPUs (AMD EPYC, Intel Xeon).", "r²SCAN force constants in VASP, 3 runs (62 atoms): 2,531 to 3,094 s each on 16 vCPUs (AMD EPYC).", "the change in the force constants, and the supercell's stability, 4 runs: 1 to 3 s each on 4 vCPUs (AMD EPYC, Intel Xeon).", "r²SCAN relaxation in VASP, 2 runs (174 atoms): 958 to 1,898 s each on 32 vCPUs (AMD EPYC, Intel Xeon).", "r²SCAN force constants in VASP, 7 runs (174 atoms): 2,164 to 4,225 s each on 32 vCPUs (AMD EPYC, Intel Xeon).", "the T-matrix, and the Boltzmann equation in phono3py, 3 runs: 184 to 316 s each on 16 vCPUs (AMD EPYC, Intel Xeon).", "the scattering's phase shifts, for any resonances, 3 runs: 96 to 106 s each on 16 vCPUs (AMD EPYC).", "HSE06 relaxation in VASP (62 atoms): 1,326 s on 16 vCPUs (AMD EPYC).", "HSE06 force constants in VASP, 11 runs (62 atoms): 1,429 to 2,227 s each on 16 vCPUs (AMD EPYC, Intel Xeon).", "PBEsol relaxation in VASP (62 atoms): 187 s on 16 vCPUs (Intel Xeon).", "PBEsol force constants in VASP (62 atoms): 3,853 s on 16 vCPUs (AMD EPYC)."]}